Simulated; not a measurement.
{"formula": "CsErSiS4", "space_group": "P2_12_12_1", "property": "surface energy and band edges", "of": {"face": "(0 1 1)", "termination": "S (out of 3 S), with S at 0.27 Å, Er at 1.19 Å, Si at 1.32 Å, 2 S (out of 3 S) at 1.81 Å and Cs at 2.36 Å beneath it as cut"}, "method": {"name": "r²SCAN+rVV10 on a slab", "program": "our DFT code"}, "notes": ["The cut isn't flat, but goes round some atoms.", "The cut breaks 8.5 Cs–S (3.40 to 3.81 Å) and 5.1 Er–S (2.80 to 2.93 Å) bonds per nm², for the two new faces together.", "The slab is bare and stoichiometric. A learned potential (PET-OMat) chose its cut and starting positions, from which r²SCAN+rVV10 relaxed it, with its middle held.", "The remaining notes are on the crystal's structure and ground state.", "Er is calculated as trivalent, with its 4f electrons held in the core, so their moment and levels are left out. Its PAW file is pslibrary's, regenerated with an added f projector that was set by agreement with VASP.", "The gap in r²SCAN+rVV10 is usually too narrow, but the 4f levels that are left out, above all Pr's and Tb's, can really lie inside a wide gap, and make the real one narrower still."], "caution": "Some of these results are doubtful; see the notes after them.", "structure": {"cell": {"a": 6.267, "b": 6.633, "c": 17.537}, "sites": [["Cs", "4a", 0.001, 0.0102, 0.0309], ["Er", "4a", 0.2078, 0.5186, 0.7281], ["Si", "4a", 0.2098, 0.0205, 0.3324], ["S", "4a", 0.0571, 0.5155, 0.0955], ["S", "4a", 0.0641, 0.7465, 0.8528], ["S", "4a", 0.1021, 0.2459, 0.8437], ["S", "4a", 0.1055, 0.0769, 0.2196]], "relaxed_in": "r²SCAN+rVV10", "starting_structure": "a measured one from the Crystallography Open Database", "slab": {"atoms": 56, "thickness_A": 12.4, "surface_cell": {"a": 6.27, "b": 18.75, "gamma": 90.0}}}, "values": {"surface_energy_J_per_m2": null, "ionisation_energy_eV": null, "electron_affinity_eV": null}, "ground_state": {"method": "r²SCAN+rVV10", "program": "our DFT code", "energy_above_hull_meV_per_atom": 0, "magnetic_order_without_4f_moments": "none"}, "notes_on_the_results": {"notes": ["More than 3.5 Å below the face, neighbouring atoms move 0.6 Å against each other as the slab relaxes, so it may no longer be a piece of this crystal. So its figures are unreliable, and none is given as a value."], "on_the_method": {"known_error": "None applies, since it gives no value."}}, "run_times": {"this_property": ["The learned potential PET-OMat, first guess at the structure, which DFT may not use (28 atoms): 9 s on 4 vCPUs (AMD EPYC).", "The learned potential PET-OMat, screening and relaxations of candidate slabs, 4 runs: from 1.9 min (at most 128 atoms, 1 face) to 11 min (at most 128 atoms, 14 faces) on 16 vCPUs, summing to 20 min.", "Our DFT code, r²SCAN+rVV10 relaxation in a fixed cell, 7 runs (cell with vacuum): from 23 s (28 atoms, 9 k-points, 5 steps) to 70 s (84 atoms, 3 k-points, 5 steps) on 16 vCPUs (AMD EPYC), summing to 5.2 min.", "Our DFT code, r²SCAN+rVV10 single point, 12 runs: from 13 s (28 atoms, 16 k-points, cell with vacuum) to 79 s (84 atoms, 8 k-points, cell with vacuum) on 16 vCPUs (AMD EPYC), summing to 6.6 min.", "Our DFT code, r²SCAN+rVV10 single point (28 atoms, 4 k-points, cell with vacuum): 21 s on 4 vCPUs (AMD EPYC).", "Our DFT code, r²SCAN+rVV10 single point with band energies, 3 runs (cell with vacuum): from 76 s (56 atoms, 16 k-points, bands at 16 k-points) to 2.5 min (84 atoms, 8 k-points, bands at 10 k-points) on 16 vCPUs, summing to 5.9 min.", "Our DFT code, r²SCAN+rVV10 single point with band energies, 2 runs (28 atoms, bands at 1 k-point): 17 s (8 k-points) and 22 s (12 k-points) on 4 vCPUs (AMD EPYC).", "Our DFT code, HSE06 single point with band energies (28 atoms, 8 k-points, bands at 2 k-points): 2.2 min on 32 vCPUs (Intel Xeon).", "Our DFT code, HSE06 single point, 2 runs (cell with vacuum): 2.7 min (28 atoms, 4 k-points) and 12 min (56 atoms, 2 k-points) on 16 vCPUs (AMD EPYC).", "Our DFT code, HSE06 single point (56 atoms, 2 k-points, cell with vacuum): 18 min on 32 vCPUs (AMD EPYC).", "Together these used 25 vCPU-hours.", "These runs were for 4 cuts of its faces together."]}}